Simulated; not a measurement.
{"formula": "La6WO12", "space_group": "R-3", "property": "point defect", "of": {"defect": "interstitial H"}, "method": {"name": "r²SCAN supercell at one k-point, searched from several starting structures in PBEsol, corrected for its size, and set against HSE06's band edges", "program": "VASP 6.6.1, with our DFT code for the band edges and the permittivity, and pydefect 0.10.1 for the correction", "known_error": "This sort of defect wasn't checked systematically, but donors' levels deeper than 0.1 eV were 0.4 eV from measured ones on average, and anion vacancies' 0.6 eV; formation energies were 0.5 eV off for Schottky and Frenkel pairs, nearly all in halides, and a like calculation of neutral oxygen vacancies was 0.8 eV off."}, "notes": ["Charges from +1 to −3 were calculated, in a supercell of 57 atoms whose images lie 9.9 Å apart. There, at one mean-value k-point, away from Γ, VASP relaxed 17 defect structures with PBEsol, and then, with r²SCAN, the best at each charge that the defect held. A relaxation stops, often at its first step in the second functional, once it is predicted to gain under 4 meV more in the first or 8 meV in the second, and that gain is counted. One that runs out of steps may have up to 50 meV left. The size correction (after Kumagai and Oba) uses a static permittivity of 20 to 29 by axis.", "The band edges are HSE06's, by our DFT code, 4.6 eV apart. Aligned by the mean electrostatic potential, HSE06's valence-band top lies 0.66 eV below r²SCAN's, and its conduction-band bottom 0.42 eV above r²SCAN's, whose gap is 3.49 eV with the supercell's settings. These values leave out spin–orbit coupling, which narrows the ground state's gap by 0.10 eV. Unless it is said below, a deep level stays put while those edges move, so its depth changes by that edge's shift.", "Only its likeliest places were calculated, so a lower one may have been missed. Only the nearest neighbours are listed, so longer bonds may be left out.", "The remaining notes are on the crystal's structure and ground state.", "In a wide-gap oxide of Ti, V, Nb, Ta, Mo or W, the gap in r²SCAN is typically 0 to 15% below the measured edge of absorption, by our tests."], "caution": "Some of these results are doubtful; see the notes after them.", "values": {"stable_charges": null, "transition_levels": null, "formation_energy_with_fermi_level_at_valence_band_top_eV": null, "formation_energy_with_fermi_level_in_mid_gap_eV": null}, "structure": {"cell": {"a": 10.305, "c": 9.935}, "sites": [["La", "18f", 0.0477, 0.7916, 0.6487], ["W", "3a", 0, 0, 0], ["O", "18f", 0.0372, 0.8095, 0.4045], ["O", "18f", 0.04, 0.8649, 0.8937]], "relaxed_in": "r²SCAN", "starting_structure": "a calculated one from the Alexandria database"}, "ground_state": {"method": "r²SCAN", "program": "our DFT code", "energy_above_hull_meV_per_atom": 0, "magnetic_order": "none"}, "notes_on_the_results": {"notes": ["The defect's levels aren't settled, since at a charge of −2 a run didn't finish or didn't settle.", "The study goes on without counting those runs of the defect, so none of the numbers below is settled. That leaves no calculated state at a charge of −2, though one there may be stable. It may lie far lower, so any formation energy below may be far too high, and any charge beyond those that were calculated is a guess. As the Fermi level rises through the gap, the defect's charge goes from +1 to −1. (+1/−1) lies 3.32 eV above the valence-band top and 1.25 eV below the conduction-band bottom. It takes more than one electron at once (negative U), and there the charge 0 lies 0.39 eV higher. A missing state could only deepen the donor level.", "At a charge of +1, it has 1 O at 0.98 Å. At a charge of −1, it has 3 La at 2.25 to 2.28 Å and 3 O at 2.52 to 2.55 Å.", "Formation energy, not settled: 0.35 eV with the Fermi level in mid-gap (−1.93 eV at the valence-band top and 0.13 eV at the conduction-band bottom), under the conditions of growth that favour the defect most, with a chemical potential, counted from the element at 0 K, of −0.71 eV for H, in equilibrium with H₂ gas at 1000 K and 1 bar. Steam and other gaseous compounds are counted only as solids at 0 K, so in a crystal that hydrogen reduces easily the true energy is higher. Where the energy is below zero, the defect would form until it had moved the Fermi level. From H₂ gas at 1000 K and 1 bar, whatever else that would form, H⁺ costs −1.93 eV with the Fermi level at the valence-band top.", "At a charge of −1 the defect can capture a hole from the valence-band top, which frees 2.93 eV. Its luminescence isn't settled, since its levels aren't, so these numbers are only for information. The atoms then rearrange, by 8.1 amu^½ Å in mass-weighted distance, and give 2.27 eV to phonons, so the emission peaks at 0.65 eV. Of that relaxation, 0.33 eV is the correction for the cell's size, mostly for the ions' polarisation beyond it. The motion and its forces are only those within the cell. An atom moves by 1.5 Å or more, so that distance is too long if a like site lies nearer. By the forces that set off that motion, the phonons' mean energy is 16 meV, and so the Huang–Rhys factor is 139. That makes the band 0.45 eV wide at half its height in the cold, and 0.82 eV at 300 K. The two states' parabolas cross 0.05 eV up, which is the classical barrier to capture without light. Any error in HSE06's gap passes into these energies. This capture is at the level (0/−1), 2.93 eV above the valence-band top and 1.64 eV below the conduction-band bottom. That isn't among the levels above, since the state at a charge of 0 misses being stable by 0.39 eV where it comes nearest. In that state, with one unpaired electron and 84% of the atoms' spin on one W, it has 1 O at 0.98 Å."]}, "run_times": {"this_property": ["Our DFT code, r²SCAN single point (19 atoms, 54 k-points): 10 s on 4 vCPUs (AMD EPYC).", "Our DFT code, HSE06 single point with band energies (19 atoms, 3×3×3 k-mesh, bands at 3 k-points): 98 s on 16 vCPUs (AMD EPYC).", "Our DFT code, r²SCAN single point with band energies (19 atoms, 81 k-points, bands at 4 k-points): 17 s on 4 vCPUs (AMD EPYC).", "Our DFT code, r²SCAN DFPT Γ-point phonons, permittivity and Born charges with their ground state (19 atoms, 54 k-points, further k-points of its own for the field's response): 55 s on 16 vCPUs (AMD EPYC).", "pydefect, finite-size charge corrections, 18 runs: 2 to 4 s each on 4 vCPUs, summing to 50 s.", "Its runs, timed or not, include those on the perfect crystal, and any on an element, but not those behind its hull of competing phases."]}}